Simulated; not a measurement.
{"formula": "InGaSnF6", "space_group": "P3m1", "property": "lattice thermal conductivity", "of": {"temperature_K": 300}, "method": {"name": "harmonic phonons by finite displacements in r²SCAN+rVV10", "program": "Our DFT code for the forces and phonopy 4.13 for the interpolation, with our own scripts for the force constants and sums", "known_error": "In our tests of r²SCAN, 11 of 136 crystals with a measured structure had an imaginary mode, and in 7 crystals whose lowest mode was at 20i to 73i cm⁻¹, VASP's lay within 9 cm⁻¹ of it."}, "notes": ["The values leave out spin–orbit coupling.", "The remaining notes are on the crystal's structure and ground state.", "The gap of a halide in r²SCAN+rVV10 is typically 25 to 35% too narrow, by our tests."], "caution": "Some of these results are doubtful; see the notes after them.", "structure": {"cell": {"a": 5.692, "c": 4.987}, "sites": [["In", "1a", 0, 0, 0], ["Ga", "1b", "1/3", "2/3", 0.4426], ["Sn", "1c", "2/3", "1/3", 0.5212], ["F", "3d", 0.174, 0.826, 0.6454], ["F", "3d", 0.4981, 0.5019, 0.2327]], "relaxed_in": "r²SCAN+rVV10", "starting_structure": "a calculated one from the Alexandria database"}, "values": {"conductivity_W_per_m_K": null}, "ground_state": {"method": "r²SCAN+rVV10", "program": "our DFT code", "energy_above_hull_meV_per_atom": 80, "magnetic_order": "none"}, "notes_on_the_results": {"notes": ["No conductivity was calculated, since the Boltzmann equation needs every phonon to be real.", "There are imaginary modes at 2 of the 4 wavevectors that were calculated. The lowest calculated mode is 24i cm⁻¹ at Γ. It has 69% of its kinetic energy on F and 28% on Sn, and moves the atoms mostly perpendicular to c. F moves furthest. So the crystal would probably distort at 0 K, unless zero-point motion prevents it. Heat can make such a structure stable, which harmonic phonons can't show.", "The remaining notes are on the crystal's structure and ground state.", "The crystal's relaxation began in space group P3 with 9 atoms in the primitive cell, and ended within 0.03 Å of the higher symmetry of space group P3m1."]}, "run_times": {"this_property": ["Our DFT code, r²SCAN+rVV10 single point, 15 runs (9 atoms, 144 k-points): 12 to 20 s each on 4 vCPUs (AMD EPYC), summing to 4.4 min.", "Our DFT code, r²SCAN+rVV10 single point, 39 runs (18 atoms, 72 k-points): 8 to 13 s each on 16 vCPUs, summing to 7.0 min.", "Our DFT code, r²SCAN DFPT permittivity and Born charges with their ground state (9 atoms, 80 k-points, further k-points of its own for the field's response): 10 s on 16 vCPUs (AMD EPYC).", "phonopy, phonon spectrum and thermal properties from given force constants (9 atoms): 3 s on 4 vCPUs (Intel Xeon).", "phonopy, phonon density of states from given force constants (9 atoms): 2 s on 4 vCPUs (Intel Xeon).", "Together these used 2.2 vCPU-hours."]}}